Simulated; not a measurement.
{"formula": "MgGa2Al", "space_group": "Pnma", "property": "orbital make-up of the electronic states", "method": {"name": "r²SCAN, with Löwdin's projections of the states", "program": "our DFT code", "known_error": "In our tests on 61 crystals, our DFT code and VASP agreed within 0.05 eV on a centre and 1 point on a share nine times in ten, but another choice of orbitals often changes a share by 10 to 60% of itself, and typically moves a centre by 0.1 eV, or by 0.3 for an early metal's d and 0.7 for a metal's p."}, "notes": ["Our DFT code projects the states on free atoms' orbitals, made orthogonal by Löwdin's method, and our own script averages over energy, so counts and shares are approximate.", "A shell's centre is the mean energy of the middle 80% of its filled states, over all its element's atoms, and its marks are the means around their 10% and 90% points. Its count includes its share of the bonds, so a formally empty shell has one too.", "Energies are from the Fermi level, and states are counted down to −17 eV. A shell may have gaps between its marks, so its centre is a mean and needn't be a level. Weight in a distant band can pull a mark far out, and the centre too.", "Densities of states are of both spins, and are converged to about 5%, except beside narrow peaks and in dips. Those at the Fermi level are averaged over about 0.1 eV, so beside a steep edge they take in its tail.", "The rest of the states lies in shells that aren't named, such as most elements' outer s, or in no orbital, as between the atoms. Most metals' empty p shells aren't projected on, so their neighbours' counts and shares take in part of that weight."], "values": {"filled_shells": {"Ga 4s": {"electrons_per_atom": 1.2, "centre_eV": -6.46, "lower_mark_eV": -10.1, "upper_mark_eV": -1.6}, "Ga 4p": {"electrons_per_atom": 2.4, "centre_eV": -3.72, "lower_mark_eV": -8.4, "upper_mark_eV": -0.8}, "Al 3p": {"electrons_per_atom": 2.2, "centre_eV": -4.22, "lower_mark_eV": -8.7, "upper_mark_eV": -1.0}}, "states_at_the_fermi_level_per_eV_per_atom": 0.3, "mean_states_per_eV_per_atom_in_ranges_from_the_fermi_level": {"−1.5 to 0 eV": 0.32, "−0.3 to 0 eV": 0.3, "0 to 0.3 eV": 0.29, "0 to 1.5 eV": 0.36}, "shares_at_the_fermi_level_percent": {"Ga 4p": 48, "Al 3p": 16, "Ga 4s": 14, "the rest": 21}, "states_at_the_fermi_level_per_eV_per_atom_of_its_element": {"Ga 4s": 0.084, "Ga 4p": 0.29, "Al 3p": 0.2}}, "structure": {"cell": {"a": 7.153, "b": 4.04, "c": 9.988}, "sites": [["Mg", "4c", 0.2548, 0.25, 0.1908], ["Ga", "4c", 0.0413, 0.25, 0.8342], ["Ga", "4c", 0.2976, 0.25, 0.4775], ["Al", "4c", 0.4319, 0.25, 0.9142]], "relaxed_in": "r²SCAN", "starting_structure": "a calculated one from the Alexandria database"}, "ground_state": {"method": "r²SCAN", "program": "our DFT code", "energy_above_hull_meV_per_atom": 52, "magnetic_order": "none"}, "notes_on_the_results": {"notes": ["Within 1.5 eV of the Fermi level the density of states, per eV and atom and averaged over about 0.1 eV, is highest (0.44) at +1.25 eV. Within 1.5 eV of the Fermi level it is lowest (0.28) at the lower end of that range."]}, "run_times": {"this_property": ["Our DFT code, r²SCAN single point with density of states (16 atoms, 180 k-points, 1,008-point k-mesh for the density of states): 32 s on 16 vCPUs (AMD EPYC)."]}}